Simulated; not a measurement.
{"material": "amorphous SiO₂/largely crystalline HfO₂ with an oxide layer of 75% Rb and 25% Nb", "family": "dipole layers between amorphous silica and largely crystalline hafnia", "design": {"dopant": "Nb", "codopant": "Rb", "share": 75}, "added_cations_1e14_per_cm2": {"Nb": 1.81, "Rb": 5.44}, "method": "Learned potentials made this structure. NEP89 quenched the two films, and PET-MAD relaxed them, and then, with every mass set to 25 u, melted the middle of the stack at 5000 K, held it at 3200 K for 4.5 ps, cooled it to 1400 K in 9 ps and then to 100 K, and relaxed it. r²SCAN at 500 eV (PAW, Γ point, dipole correction) then relaxed it for up to 12 steps, towards 0.12 eV/Å. Atoms tagged 0 stayed where the potentials put them, and those tagged 2 moved as one body. The undoped stacks' and crystalline oxides' values were calculated beforehand in the DFT code, with the same PAW files. A threshold shift is the vacuum step of a blank, which is the same stack with a layer of HfO₂, less this stack's.", "check_against_measurements": "This method missed its check: for six elements, differences between mean shifts were 0.32 V off, where 0.25 was allowed and predicting no change gives 0.44. That supports a large change's direction, and not its size. The other quantities are unchecked. No measured shift was compared for Nb. No measured shift was compared for Rb.", "limits": "There is no silicon channel, gate metal or fixed charge, and the layer was put at the interface by hand. The potentials have no explicit long-range electrostatics. PET-MAD's energies favour large dipoles more than r²SCAN's do, so it probably exaggerates differences between layers. The slab's free faces can set its gap. The melt's height is fixed by an assumed volume for each oxide, which the added thickness mostly repeats.", "note": "This is one small glass. Its step scatters from glass to glass by 0.6 to 1.2 V, depending on the layer, so only the mean of many is a prediction. A state's shares are as the DFT code divides it among the atoms, and another division would give other shares.", "zero_of_the_shifts": "The blank only adds HfO₂ to HfO₂, which should shift nothing, yet its vacuum step lies 0.26 ± 0.05 V from that of the stack with no layer, for an unknown cause. So the zero of these shifts is unsure by about that much, and those from the blank were mostly more negative than the measured ones.", "threshold_shift_of_all_cells_V": {"mean": -1.664, "standard_error": 0.115, "cells": 126, "mean_from_the_stack_with_no_layer": -1.396}, "r2SCAN": {"vacuum_step_hafnia_less_silica_eV": 0.327, "slab_gap_eV": 3.702, "highest_filled_state_shares": {"O": 0.95, "Si": 0.0, "Hf": 0.05, "Rb": 0.0, "Nb": 0.0}, "lowest_empty_state_shares": {"O": 0.57, "Si": 0.08, "Hf": 0.03, "Rb": 0.27, "Nb": 0.04}, "threshold_shift_V": -1.716, "largest_force_left_eV_per_angstrom": 0.47, "dopants": {"Nb": {"effective_coordination_number": 4.53, "oxygen_bond_angstrom": 1.914, "share_of_its_oxygens_on_Si": 0.0, "share_of_its_oxygens_on_Hf": 0.67}, "Rb": {"effective_coordination_number": 5.51, "oxygen_bond_angstrom": 2.951, "share_of_its_oxygens_on_Si": 0.44, "share_of_its_oxygens_on_Hf": 0.44}}, "Si_O_Si_bridges": 48, "oxygens_on_one_Si": 1, "O_O_bonds": 0}, "structure_from_the_learned_potentials": {"cell_angstrom": [10.5, 10.5, 30.0], "elements": "O O O Si O O Si Si O O O O O O Si O O Si Si O O O Si O O Si Si Si Si O O O Si Si O O O O O O O O O Si O Si O O O O O O Si Si Si O Si O Si O Si O O Si O Si Si O O O O O O O Hf O O O Hf O O O Hf O O O O Hf Hf Hf O Hf Hf Hf O Hf Hf O Hf O Hf Hf O O O Hf Hf O O O O O Hf O O O Hf O O O Hf Hf O Hf O Hf Hf O O O O O O O O O Hf O O O O O O O Rb Rb O Rb O O Nb O O Rb O Rb O O Nb Rb", "tags": "0010101110110011100001100000111101010111100011001100110001111111000011002121222112111212221121211121112122122111121222122221211111122211222212121111111111111111", "positions_angstrom": [[1.993, 1.491, 9.091], [4.124, 2.274, 7.694], [2.084, 8.601, 12.554], [9.264, 4.665, 6.17], [8.795, 8.835, 10.355], [5.684, 2.677, 5.663], [4.667, 10.145, 9.702], [3.608, 4.1, 11.398], [8.38, 0.56, 10.82], [8.797, 4.752, 7.725], [10.09, 9.292, 12.46], [0.822, 5.713, 9.874], [2.145, 7.383, 8.154], [10.11, 0.345, 8.847], [6.378, 5.359, 10.776], [8.278, 0.245, 13.287], [3.401, 3.677, 9.878], [0.971, 0.713, 8.084], [4.201, 2.12, 6.088], [4.209, 0.537, 5.726], [8.827, 8.846, 6.18], [3.688, 2.737, 12.299], [8.735, 10.188, 9.454], [0.707, 1.694, 6.801], [6.186, 9.282, 6.159], [2.077, 8.446, 6.922], [9.853, 7.606, 6.49], [4.667, 9.713, 6.547], [4.564, 1.415, 11.893], [4.755, 8.289, 12.396], [7.688, 5.024, 11.681], [6.614, 4.689, 9.316], [0.854, 7.152, 9.119], [8.732, 3.778, 11.563], [7.365, 2.613, 7.794], [5.03, 4.836, 11.529], [4.688, 10.034, 8.136], [3.408, 9.343, 10.37], [0.364, 6.704, 12.275], [0.902, 8.288, 10.261], [3.722, 0.191, 12.589], [10.065, 7.369, 8.116], [2.804, 2.816, 5.516], [7.881, 3.848, 8.711], [4.573, 1.176, 10.281], [7.384, 1.605, 13.403], [1.689, 9.894, 7.526], [1.978, 3.761, 7.792], [10.29, 4.203, 11.863], [6.216, 6.937, 10.637], [3.549, 8.567, 6.246], [7.71, 10.076, 8.183], [3.461, 9.183, 11.986], [0.825, 5.371, 11.454], [2.926, 2.761, 8.661], [8.186, 3.61, 5.497], [1.425, 3.113, 6.407], [5.968, 9.492, 10.394], [8.545, 9.737, 11.906], [6.875, 1.896, 14.862], [6.135, 8.298, 11.48], [8.383, 2.747, 12.728], [6.05, 1.513, 12.422], [0.648, 8.264, 11.842], [9.304, 6.249, 5.753], [7.235, 2.443, 6.171], [7.643, 9.903, 6.572], [7.726, 0.898, 5.881], [8.704, 3.308, 10.006], [2.323, 4.938, 11.936], [0.268, 4.088, 5.836], [0.856, 7.983, 5.938], [8.357, 4.824, 24.451], [9.465, 8.267, 20.797], [1.813, 3.072, 24.075], [9.441, 3.105, 18.828], [8.354, 1.325, 24.446], [0.341, 10.073, 22.689], [9.728, 8.322, 22.976], [4.207, 1.313, 20.874], [1.535, 9.924, 18.726], [0.339, 3.074, 22.687], [5.544, 8.42, 19.13], [9.502, 10.076, 18.935], [1.676, 4.822, 20.707], [3.064, 10.079, 22.491], [4.23, 8.355, 20.804], [1.813, 10.072, 24.077], [1.814, 6.571, 24.07], [7.064, 6.572, 24.078], [1.96, 10.23, 15.028], [2.807, 3.067, 20.332], [4.479, 8.324, 22.973], [2.844, 10.03, 20.346], [3.108, 8.324, 24.443], [8.118, 10.109, 20.372], [8.015, 6.563, 20.38], [6.572, 6.578, 18.944], [7.06, 3.072, 24.075], [1.656, 8.3, 20.571], [8.082, 3.05, 20.35], [0.23, 4.797, 19.288], [0.664, 1.323, 24.503], [6.722, 10.175, 18.764], [3.108, 4.822, 24.441], [9.727, 1.322, 22.975], [0.243, 1.392, 19.003], [5.916, 8.326, 24.503], [5.589, 3.071, 22.685], [0.025, 8.539, 16.873], [9.476, 1.361, 20.794], [5.156, 5.19, 17.146], [5.487, 1.329, 19.302], [3.066, 6.574, 22.487], [6.965, 8.392, 20.591], [5.592, 6.574, 22.688], [4.475, 1.322, 22.975], [0.666, 4.825, 24.501], [5.616, 8.085, 16.915], [8.315, 10.073, 22.492], [7.062, 10.073, 24.075], [9.725, 4.823, 22.976], [8.358, 8.322, 24.449], [5.485, 4.73, 19.091], [0.666, 8.32, 24.502], [2.764, 6.585, 20.365], [0.157, 8.232, 19.102], [6.661, 3.003, 18.783], [9.468, 4.811, 20.858], [1.716, 1.289, 20.446], [6.972, 4.768, 20.586], [8.314, 6.573, 22.493], [0.342, 6.572, 22.681], [5.915, 4.822, 24.5], [6.935, 1.328, 20.704], [1.424, 3.188, 18.783], [4.478, 4.822, 22.971], [5.913, 1.322, 24.502], [3.06, 3.068, 22.488], [3.106, 1.324, 24.451], [4.199, 4.845, 20.731], [8.311, 3.076, 22.491], [1.342, 6.474, 18.79], [5.594, 10.074, 22.682], [1.179, 6.814, 14.949], [4.844, 10.025, 15.145], [2.815, 8.309, 16.793], [7.735, 6.291, 16.455], [4.032, 6.768, 18.812], [3.776, 6.256, 15.11], [1.413, 9.79, 16.68], [0.471, 0.971, 17.012], [4.234, 10.157, 18.863], [4.529, 3.414, 15.331], [4.181, 2.957, 18.858], [0.675, 1.374, 13.281], [7.377, 8.625, 12.432], [9.346, 6.491, 18.824], [4.175, 6.893, 16.746], [8.315, 0.074, 16.396]]}, "structure_after_r2SCAN": {"cell_angstrom": [10.5, 10.5, 30.0], "elements": "O O O Si O O Si Si O O O O O O Si O O Si Si O O O Si O O Si Si Si Si O O O Si Si O O O O O O O O O Si O Si O O O O O O Si Si Si O Si O Si O Si O O Si O Si Si O O O O O O O Hf O O O Hf O O O Hf O O O O Hf Hf Hf O Hf Hf Hf O Hf Hf O Hf O Hf Hf O O O Hf Hf O O O O O Hf O O O Hf O O O Hf Hf O Hf O Hf Hf O O O O O O O O O Hf O O O O O O O Rb Rb O Rb O O Nb O O Rb O Rb O O Nb Rb", "tags": "0010101110110011100001100000111101010111100011001100110001111111000011002121222112111212221121211121112122122111121222122221211111122211222212121111111111111111", "positions_angstrom": [[1.993, 1.491, 9.091], [4.124, 2.274, 7.694], [2.123, 8.74, 12.539], [9.264, 4.665, 6.17], [8.829, 8.824, 10.338], [5.684, 2.677, 5.663], [4.739, 10.184, 9.708], [3.661, 4.042, 11.413], [8.332, 0.537, 10.799], [8.797, 4.752, 7.725], [10.106, 9.264, 12.445], [0.866, 5.727, 9.889], [2.145, 7.383, 8.154], [10.11, 0.345, 8.847], [6.432, 5.288, 10.812], [8.335, 0.192, 13.28], [3.43, 3.641, 9.886], [0.971, 0.713, 8.084], [4.201, 2.12, 6.088], [4.209, 0.537, 5.726], [8.827, 8.846, 6.18], [3.749, 2.687, 12.303], [8.735, 10.18, 9.454], [0.707, 1.694, 6.801], [6.186, 9.282, 6.159], [2.077, 8.446, 6.922], [9.853, 7.606, 6.49], [4.667, 9.713, 6.547], [4.744, 1.426, 11.994], [4.746, 8.177, 12.296], [7.733, 4.933, 11.712], [6.615, 4.641, 9.336], [0.854, 7.152, 9.119], [8.834, 3.736, 11.549], [7.365, 2.613, 7.794], [5.07, 4.799, 11.539], [4.688, 10.034, 8.136], [3.432, 9.478, 10.387], [0.52, 6.714, 12.339], [0.933, 8.279, 10.269], [3.966, 0.157, 12.668], [10.065, 7.369, 8.116], [2.804, 2.816, 5.516], [7.881, 3.848, 8.711], [4.812, 1.186, 10.368], [7.606, 1.622, 13.506], [1.689, 9.894, 7.526], [1.978, 3.761, 7.792], [10.369, 4.222, 11.83], [6.331, 6.863, 10.636], [3.549, 8.567, 6.246], [7.71, 10.076, 8.183], [3.544, 9.234, 11.988], [0.911, 5.384, 11.474], [2.926, 2.761, 8.661], [8.186, 3.61, 5.497], [1.425, 3.113, 6.407], [5.996, 9.382, 10.304], [8.566, 9.728, 11.89], [7.352, 1.902, 15.029], [6.158, 8.235, 11.426], [8.587, 2.691, 12.723], [6.166, 1.644, 12.655], [0.706, 8.269, 11.86], [9.304, 6.249, 5.753], [7.235, 2.443, 6.171], [7.643, 9.903, 6.572], [7.726, 0.898, 5.881], [8.755, 3.309, 9.976], [2.409, 4.931, 11.941], [0.268, 4.088, 5.836], [0.856, 7.983, 5.938], [9.626, 4.873, 24.929], [10.704, 8.337, 21.278], [3.082, 3.12, 24.553], [10.711, 3.105, 19.256], [9.624, 1.374, 24.925], [1.611, 10.121, 23.168], [10.997, 8.37, 23.454], [5.466, 1.389, 21.361], [2.756, 9.94, 19.184], [1.609, 3.122, 23.166], [6.777, 8.498, 19.613], [10.734, 10.15, 19.388], [2.942, 4.863, 21.194], [4.334, 10.128, 22.97], [5.491, 8.394, 21.297], [3.083, 10.121, 24.555], [3.083, 6.62, 24.549], [8.334, 6.62, 24.557], [2.515, 9.906, 15.219], [4.079, 3.12, 20.81], [5.749, 8.373, 23.452], [4.074, 10.057, 20.822], [4.377, 8.373, 24.921], [9.378, 10.155, 20.851], [9.24, 6.61, 20.868], [7.768, 6.63, 19.434], [8.33, 3.12, 24.554], [2.9, 8.339, 21.083], [9.381, 3.078, 20.82], [1.501, 4.833, 19.786], [1.934, 1.372, 24.981], [7.976, 10.241, 19.244], [4.377, 4.87, 24.92], [10.997, 1.371, 23.454], [1.549, 1.378, 19.476], [7.186, 8.375, 24.982], [6.859, 3.12, 23.164], [1.188, 8.467, 17.432], [10.764, 1.409, 21.265], [6.304, 5.314, 17.645], [6.737, 1.36, 19.815], [4.336, 6.622, 22.966], [8.214, 8.448, 21.06], [6.861, 6.623, 23.167], [5.744, 1.37, 23.454], [1.936, 4.874, 24.979], [6.815, 8.204, 17.327], [9.585, 10.121, 22.97], [8.332, 10.121, 24.554], [10.995, 4.871, 23.454], [9.627, 8.371, 24.927], [6.785, 4.723, 19.527], [1.936, 8.368, 24.98], [4.028, 6.646, 20.847], [1.411, 8.276, 19.612], [7.959, 2.999, 19.187], [10.731, 4.816, 21.333], [2.994, 1.328, 20.918], [8.244, 4.779, 21.017], [9.584, 6.621, 22.971], [1.611, 6.62, 23.16], [7.185, 4.871, 24.978], [8.204, 1.386, 21.192], [2.702, 3.227, 19.268], [5.748, 4.871, 23.45], [7.183, 1.37, 24.98], [4.33, 3.117, 22.967], [4.376, 1.373, 24.93], [5.473, 4.928, 21.126], [9.581, 3.125, 22.97], [2.588, 6.513, 19.29], [6.863, 10.122, 23.161], [2.453, 7.075, 14.907], [5.859, 9.617, 14.975], [4.049, 8.55, 17.098], [9.178, 6.869, 17.011], [5.165, 7.05, 19.217], [4.914, 6.39, 15.578], [2.479, 9.74, 17.037], [1.767, 1.026, 17.427], [5.479, 10.216, 19.378], [5.267, 3.408, 16.13], [5.459, 2.993, 19.315], [1.059, 1.04, 13.663], [7.354, 8.655, 12.398], [10.583, 6.524, 19.35], [5.38, 7.031, 17.211], [9.291, 1.41, 17.191]]}, "run_times": ["melt and quench of 2 cells with the learned potential PET-MAD, 64 runs (160 atoms): 2,134 to 6,205 s each on 4 vCPUs (AMD EPYC, Intel Xeon).", "r²SCAN relaxation, 126 runs (160 atoms): 122 to 906 s each on 16 vCPUs (AMD EPYC, Intel Xeon).", "HSE06 single point, 4 runs (160 atoms): 405 to 897 s each on 16 vCPUs (AMD EPYC, Intel Xeon)."]}